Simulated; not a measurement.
{"formula": "Bi2InS4Cl", "space_group": "C2/m", "property": "effective masses", "method": {"name": "r²SCAN+rVV10 without spin–orbit coupling or phonons, as the bare bands' conductivity masses, averaged over each edge's carriers at 300 K", "program": "The DFT code and BoltzTraP2 26.3.1", "known_error": "Without spin–orbit coupling, masses in compounds of Tl, Pb, Bi, Po or At can be far off, and in our tests on two lead chalcogenides were about four times the measured ones or more."}, "notes": ["A carrier's mass is the harmonic mean over directions.", "The distance to the next band is the least at one k-point, among the states within 0.1 eV of the edge.", "Spin–orbit coupling on its heavy atoms can change the masses markedly.", "Coordinates of k are in the reciprocal axes of the conventional cell.", "The remaining notes are on the crystal's structure and ground state.", "Without spin–orbit coupling, the gap in r²SCAN+rVV10 of a compound of Pb, Bi or Po can be far wider than the real one, as it is in PbTe and Bi₂Te₃.", "With spin–orbit coupling a gap in r²SCAN+rVV10 is usually too narrow, so it needn't be nearer the real one than the gap without."], "caution": "Some of these results are doubtful; see the notes after them.", "structure": {"cell": {"a": 12.382, "b": 3.908, "c": 8.47, "beta": 115.01}, "sites": [["Bi", "4i", 0.2035, 0, 0.7234], ["In", "2a", 0, 0, 0], ["S", "4i", 0.1623, 0, 0.3179], ["S", "4i", 0.3749, 0, 0.0549], ["Cl", "2d", 0, 0.5, 0.5]], "relaxed_in": "r²SCAN+rVV10", "starting_structure": "a calculated one from the Materials Project"}, "values": {"electron_mass_mₑ": 0.28, "electron_masses_by_direction_mₑ": {"along b": 0.21, "at 6° from c": 0.28, "at 6° from the normal to the bc plane": 0.47}, "electron_mass_within_layers_mₑ": 0.28, "electron_density_of_states_mass_mₑ": 0.46, "effective_density_of_conduction_states_at_300_K_per_cm3": 8e+18, "conduction_bottom_at": "near k = (0.36, 0, −0.4)", "distance_to_the_next_conduction_band_eV": 0.78, "hole_mass_mₑ": 0.78, "hole_masses_by_direction_mₑ": {"at 4° from a": 0.53, "along b": 0.61, "at 4° from the normal to the ab plane": 3.0}, "hole_mass_within_layers_mₑ": 0.67, "hole_density_of_states_mass_mₑ": 3.4, "effective_density_of_valence_states_at_300_K_per_cm3": 1.6e+20, "valence_top_at": "near k = (0, 0.25, 0.5)", "distance_to_the_next_valence_band_eV": 0.02}, "ground_state": {"method": "r²SCAN+rVV10", "program": "dft", "energy_above_hull_meV_per_atom": 0, "magnetic_order": "none"}, "notes_on_the_results": {"notes": ["HSE06 puts the valence top at Γ, so the holes' masses may differ from these."]}, "run_times": {"this_property": ["r²SCAN+rVV10 single point with band energies, 2 runs (8 atoms, 54 k-points): 6 s (bands at 2 k-points) and 9 s (bands at 85 k-points) on 4 vCPUs (AMD EPYC).", "r²SCAN+rVV10 single point with band energies, 4 runs (8 atoms, 54 k-points): from 7 s (bands at 284 k-points) to 12 s (bands at 320 k-points) on 16 vCPUs (AMD EPYC), summing to 39 s.", "BoltzTraP2, band interpolation and Boltzmann transport (8 atoms, 5 bands, 588 irreducible k-points): 5 s on 4 vCPUs (AMD EPYC).", "Together these used 12 vCPU-minutes."]}}